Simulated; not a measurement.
{"formula": "Ir2Si", "space_group": "Pnma", "property": "electron–phonon coupling and superconductivity", "method": {"name": "Harmonic phonons and their coupling to the electrons by linear response in PBEsol, with spin–orbit coupling, and then the isotropic Eliashberg equations, with an assumed μ* of 0.13, the conventional value (arXiv:cond-mat/9604124), which we take at the phonons' root mean square energy", "program": "dft", "known_error": "In our tests on 11 heavy superconductors it gave 0.4 to 3.4 times the measured transition temperatures, and typically 0.8 times."}, "notes": ["The mesh of phonons stands for a supercell 11 Å wide. The electrons' smearing of 0.4 eV, with which the phonons were calculated, can hide a weak charge-density wave. For the sums over the Fermi surface, the phonons and their coupling were interpolated onto a much denser mesh.", "With an eighth of the points on the mesh for the Fermi surface, λ comes out within 1%, and the transition within 0.1 K. The full mesh's density of states is within 3% of the converged one. The phonons' own mesh wasn't refined. At q = (0, 0, 0.5), q = (0, 0.5, 0.5), q = (0.5, 0, 0.5) and q = (0.5, 0.5, 0.5) in the reciprocal axes of the cell that is given, where a distortion would double the primitive cell, the phonons are merely interpolated, so an instability there could be missed.", "Our own script gets the gap at 0 K, which is Δ and not 2Δ, from the isotropic transition by Mitrović's fit, the coherence length from that gap, and the penetration depth from λ and the plasma energy, as means over directions for a crystal without defects.", "It's in PBEsol since we don't run r²SCAN's linear response with spin–orbit coupling.", "The remaining notes are on the crystal's structure and ground state.", "A real form can lie above another if it is made at high pressure or temperature. DFT can also misrank two forms, as r²SCAN puts rutile above anatase, and hcp Co above bcc."], "caution": "Some of these results are doubtful; see the notes after them.", "values": {"electron_phonon_coupling_lambda": 0.43, "lambda_by_the_element_that_moves": {"Ir": 0.38, "Si": 0.05}, "three_lowest_branches_share_of_lambda_percent": 13, "most_strongly_coupled_share_of_the_zone_that_gives_half_of_lambda_percent": 47, "superconducting_temperature_K": 0.48, "superconducting_temperature_at_other_mu_star_K": {"0.10": 0.99, "0.16": 0.19}, "superconducting_temperature_anisotropic_K": 0.51, "superconducting_temperature_by_mcmillans_formula_K": 0.53, "superconducting_temperature_by_allen_and_dynes_formula_K": 0.54, "superconducting_gap_meV": 0.072, "london_penetration_depth_nm": 87, "coherence_length_nm": 570, "sommerfeld_coefficient_with_phonon_enhancement_mJ_per_K2_per_mol_of_formula_units": 4.8, "states_of_both_spins_at_fermi_level_per_eV_per_atom": 0.48, "plasma_energy_eV": 2.7, "root_mean_square_fermi_speed_1e6_m_per_s": 0.28, "coupling_weighted_logarithmic_mean_phonon_energy_meV": 16, "coupling_weighted_root_mean_square_phonon_energy_meV": 19, "lambda_times_mean_square_phonon_energy_meV2": 160, "phonon_energy_below_which_half_of_lambda_lies_meV": 14, "highest_phonon_energy_meV": 50}, "structure": {"cell": {"a": 5.281, "b": 3.985, "c": 7.669}, "sites": [["Ir", "4c", 0.0232, 0.25, 0.2], ["Ir", "4c", 0.1603, 0.25, 0.574], ["Si", "4c", 0.2063, 0.25, 0.8989]], "relaxed_in": "r²SCAN", "starting_structure": "a calculated one from the Materials Project"}, "ground_state": {"method": "r²SCAN", "program": "dft", "energy_above_hull_meV_per_atom": 75, "magnetic_order": "none"}, "notes_on_the_results": {"notes": ["The values aren't for the structure given, but for the one to which it relaxes again in PBEsol without spin–orbit coupling, where its volume is 0.8% smaller.", "The anisotropic transition temperature is from equations that let the gap vary over the Fermi surface, and follow the density of states away from the Fermi level. At a quarter of that temperature, the middle 90% of the states at the Fermi level have gaps of 0.058 to 0.093 meV, a spread of 47% of their mean. With a transition under 1 K, that spread is unsure, and isn't among the values.", "The remaining notes are on the crystal's structure and ground state.", "Another structure of this formula, one from Alexandria in space group Fm-3m, lies 43 meV per atom below the crystal."]}, "run_times": {"this_property": ["PBEsol single point, 2 runs (12 atoms): 6 s (48 k-points) and 19 s (560 k-points) on 4 vCPUs (Intel Xeon).", "PBEsol relaxation (12 atoms, 240 k-points, 6 steps): 14 s on 16 vCPUs (Intel Xeon).", "PBEsol+SOC DFPT electron–phonon coupling with its ground state, Boltzmann resistivity and Eliashberg equations (12 atoms, 216 k-points, 8-point q-mesh, 4,096-point fine k- and q-mesh): 6.2 h on 60 vCPUs (Intel Xeon).", "Together these used 371 vCPU-hours."]}}